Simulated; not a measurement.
{"formula": "CaPdAgIn", "space_group": "F-43m", "property": "optical response and colour of a metal", "method": {"name": "r²SCAN", "program": "dft", "known_error": "In our tests on 21 metals, its reflectance near 633 nm missed the measured one by 4 percentage points in the median, but by 19 to 28 in copper, TiN and AuAl₂, and in an earlier test by 38 in VN."}, "notes": ["The spectrum is that of independent particles, without local fields or spin–orbit coupling. The free electrons' damping isn't calculated, but taken as 0.1 eV. The transitions between bands are smeared by 0.1 eV, and their lifetimes, which would smooth peaks and dips, are left out.", "A reflectance is a flat surface's at normal incidence, and the colour is that of its mirror reflection in daylight. They and ε are means over polarisations. The film is free-standing and has that mean ε, and the sunlight is AM1.5G. The sphere is far smaller than the wavelength, and a value for a range is a mean over photon energy.", "r²SCAN puts the filled d bands of Ag too high, so any transitions from them begin too low, in a true metal by some tenths of an eV.", "The lowest plasmon is taken as the first energy at which ε₁ rises through zero with an ε₂ under 2, or under 5 if that zero is sharp. The strongest peak of energy loss can lie far higher. Over 8 eV ε₁ often grazes zero, so the plasmon can be many eV wide, and another zero could have counted. Its energy hasn't been tested against measurement."], "values": {"unscreened_plasma_energy_of_free_electrons_eV": 6.68, "lowest_plasmon_eV": 11.3, "interband_onset_eV": null, "reflectance_percent": {"450 nm": 46, "550 nm": 77, "633 nm": 84, "650 nm": 84}, "permittivity_at_633_nm": {"ε1": -14, "ε2": 5.2}, "interband_ε2": {"0.5 eV": 29, "0.75 eV": 41, "1 eV": 23, "1.25 eV": 17, "1.5 eV": 17, "2 eV": 4.3, "3 eV": 4.9, "5 eV": 5.8}, "plasmonic_quality_−ε1/ε2_at_633_nm": 2.7, "colour_CIELAB": {"L*": 90, "a*": -1, "b*": 25, "C*": 25}, "sunlight_absorbed_by_an_opaque_piece_percent": 24, "daylight_through_a_10_nm_film_percent": 56, "absorption_of_a_small_sphere_in_water_um2_per_um3": {"400 to 700 nm": 41, "700 to 1350 nm": 3.0}, "mean_interband_ε2_from_800_to_2500_nm": 25}, "structure": {"cell": {"a": 6.86}, "sites": [["Ca", "4a", 0, 0, 0], ["Pd", "4c", 0.25, 0.25, 0.25], ["Ag", "4d", 0.75, 0.75, 0.75], ["In", "4b", 0.5, 0.5, 0.5]], "relaxed_in": "r²SCAN", "starting_structure": "a calculated one from the Alexandria database"}, "ground_state": {"method": "r²SCAN", "program": "dft", "energy_above_hull_meV_per_atom": 89, "magnetic_order": "none"}, "notes_on_the_results": {"notes": ["The mean ε₁ first rises through zero at 3.85 eV, but with an ε₂ of 3.6 that is too damped to count as a plasmon. With such a loss a zero counts only if its width is under a fifth of its energy, and this one's width is 1.51 eV. The lowest zero that is sharp, or has little loss, is the plasmon at 11.30 eV.", "Up to 8 eV, the mean ε₂ of the transitions between bands has local peaks of 43 at 0.7 eV, 5.0 at 3.1 eV and 7.7 at 4.5 eV. It is already over 1 at 0.3 eV, the lowest energy that is looked at, so no onset is given. A clear window, in which it stays under 1 just above the plasmon, is looked for only where the plasmon lies under 5 eV.", "Between 0.5 and 5 eV, a small sphere of it in water absorbs with its most prominent peak at 3.64 eV, where its cross-section for each volume is 67 μm² per μm³ and ε is −0.93 + 4.2i. The sphere's plasmon needs ε₁ near −3.5 and a small ε₂."]}, "run_times": {"this_property": ["r²SCAN single point with independent-particle optics (4 atoms, 9×9×9 k-mesh, 65 bands, k·p interpolation between the k-points): 28 s on 4 vCPUs (AMD EPYC)."]}}